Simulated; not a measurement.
{"formula": "NaMgGaF6", "space_group": "P-31c", "property": "band gap", "method": {"name": "HSE06, without phonons or spin–orbit coupling, but for the values that name the coupling", "program": "dft"}, "notes": ["HSE06's band edges were sought on its k-mesh, at points where the ground state's bands lie at or near their edges, and where its own levels pointed to a narrower gap. So a place that symmetry doesn't fix is usually taken from those bands, and is only rough.", "Coordinates of k are in the reciprocal axes of the conventional cell."], "structure": {"cell": {"a": 5.147, "c": 9.639}, "sites": [["Na", "2b", 0, 0, 0], ["Mg", "2c", "1/3", "2/3", 0.25], ["Ga", "2d", "2/3", "1/3", 0.25], ["F", "12i", 0.0133, 0.3712, 0.6422]], "relaxed_in": "r²SCAN", "starting_structure": "a calculated one from the Alexandria database"}, "values": {"band_gap_eV": 8.83, "gap_type": "indirect", "valence_top_at": "near k = (0.65, −0.31, 0.45)", "conduction_bottom_at": "Γ", "least_direct_gap_eV": 8.91, "least_direct_gap_at": "Γ", "band_gap_with_spin_orbit_eV": 8.83}, "ground_state": {"method": "r²SCAN", "program": "dft", "energy_above_hull_meV_per_atom": 4, "band_gap_eV": 7.35, "magnetic_order": "none"}, "notes_on_the_results": {"notes": ["Spin–orbit coupling doesn't change the gap in r²SCAN on this structure, and so is taken not to change HSE06's."], "on_the_method": {"known_error": "In our tests on 19 halides to which it gave over 6 eV, HSE06 was 2 eV narrower than the measured gap on average."}}, "run_times": {"this_property": ["HSE06 single point with band energies (18 atoms, 32 k-points, bands at 2 k-points): 31 s on 16 vCPUs (Intel Xeon).", "r²SCAN+SOC single point with band energies (18 atoms, 48 k-points, with a search for the band edges over many further k-points): 19 s on 16 vCPUs (Intel Xeon).", "Together these used 13 vCPU-minutes.", "Of these, the runs added for a study of the band edges with spin–orbit coupling (methods run: r²SCAN+SOC) used 5.1 vCPU-minutes.", "A calculation may also rest on runs that weren't added for it."]}}